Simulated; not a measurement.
{"property": "capture of carriers at a defect's level", "host": "silicon", "formula": "Si", "space_group": "Fd-3m", "defect": "Ga on a site of Si next to Ga on a site of Si", "symbol": "Ga_Si–Ga_Si", "level": "(-1/-2)", "series": ["Capture at the levels of Ga_Si–Ga_Si in silicon", "Capture at the (-1/-2) level of Ga_Si in silicon, alone and with a neighbouring defect"], "method": "Every value is calculated by DFT, and not measured, in our plane-wave PAW DFT code. Each is under its method's name: the screened hybrid HSE06; DD-r²SCAN, which is r²SCAN with a share of 1/ε∞ = 0.089 of unscreened exact exchange; the middle-range hybrid HISS; or plain r²SCAN, whose gap is too narrow. The cell has 216 sites, on r²SCAN's lattice, with a shifted 2×2×2 k-mesh and smooth cutoffs centred on 300 eV (HSE06 and HISS) and 360 eV (DD-r²SCAN and r²SCAN). Each charge's start came from a search of many sites, shapes and spins in r²SCAN and HSE06, on an earlier build. HSE06 relaxed those starts. To find two states that a downhill path joins, one charge's structure is then given the other charge and relaxed. Each method relaxed both states at those spins, and followed each along the line through the minima, with closed shells kept unpolarised. Lower electronic states were searched for at both minima's structures, and not at the other points. The points take a looser SCF tolerance than the default, which moved a test's energy by under 0.2 meV. Where the carrier leaves its orbital on the defect, the difference of the two curves is extended as a straight line. Levels have Kumagai and Oba's correction (Phys. Rev. B 89, 195205), and count from that method's own band edges. Cross-sections follow Alkauskas, Yan and Van de Walle (Phys. Rev. B 90, 075202), on each method's anharmonic curves. All take HSE06's electron–phonon coupling with the bands within 26 meV of the edge, uncorrected for the cell's charge, and a point charge's Sommerfeld factor at HSE06's harmonic mean mass. That analysis is by our own code. There is no spin–orbit coupling, dispersion term, vibrational entropy or narrowing of the gap by vibrations.", "lab_check": {"result": "This kind missed most of the marks that were set before it was compared with measurements. Only its levels passed. The figures are HSE06's, mostly for Si, Ge and GaN, and no gate oxide or silicon nitride was checked.", "levels": "Passed in HSE06 and DD-r²SCAN, and missed in the other two. 55 of 57 were found, and missed by 0.13 eV on average (10% of the gap), and by up to 0.67. DD-r²SCAN's missed by 0.13, HISS's by 0.18 and r²SCAN's by 0.28. Differences within a host missed by 0.14 eV, which is 90% of their mean size, though those over 0.2 eV had the right sign in 93% of pairs. The only three in oxides (Ga₂O₃ and ZnO) were all about 0.4 eV too shallow (34 to 71% of their depth). HSE06's gaps of GaN and AlN are 8% too narrow, and the other hybrids' 5 to 16% too wide. Oxides' gaps may be further off.", "relaxation_energies": "Missed. 20 were too large by 0.17 eV on average (53% of the measured mean), as an offset and not a factor, and the other hybrids' were larger still. In GaN about 0.07 eV of that comes from how the measured ones are defined. Changes within a host were good to 28%, and those over 0.1 eV had the right sign in 96% of pairs. Ten phonon energies were 37% too low, largely as they leave out the ions beyond the cell.", "light": "Missed. All 16 energies were too low, by 0.45 eV on average (17%; DD-r²SCAN's missed by 12% and HISS's by 11%) and by up to 1.3 in ZnO, though changes over 0.2 eV within a host all had the right sign. Ten widths in GaN were within 11% on average, but their order was unreliable.", "cross_sections": "Missed badly. 30 of 44 got a value. The 16 that release under three times their relaxation energy were off by a median factor of 10, and by up to 10⁵. The other 14 were off by a median factor of about 6,000, and by up to 10¹⁰ or more, nearly all too low, as were all 7 at attractive centres.", "barriers": "Missed. The cross-sections' own had a value for only 11, which missed by 0.02 eV on average, or as much as their size. Of the 16 classical barriers on the curves, 8 were under 0.1 eV, and the rest were 0.12 to 2.3 eV. So a high barrier or a small cross-section here doesn't show that the real capture is slow."}, "known_error": "A random sample, of 69 levels of 25 defects, was repeated in HSE06 in a cell about twice as large, at one k-point. In gaps over 2 eV the levels moved by 0.3% of the gap on average, the relaxation energies by 1.5% of their mean and the barriers by 5% of theirs. In narrower gaps those were 1.3%, 7% and 27%, the last mostly in a few cases. Cross-sections typically moved under twofold, but at worst by over 10⁵ (in Ge). By the later, fuller set of those repeats, about one in nine distances between the minima, and one in seven Huang–Rhys factors, moved by 10% or more. Searching 26 crossings in all coordinates changed their barriers by about 20% of their mean, and lowered 5 by over 0.1 eV. In a small cell, VASP's HSE06 repeated 172 sums of the two relaxation energies to 0.3% of their mean in the wider gaps, and to 0.5% in the narrower. In one more it ended in another electronic state, and was 55% higher. A barrier that rests on an extended curve is rough. Searching 61 defects again, with three times the random moves, found a lower state at 7 of their 183 stable charges (4%).", "definitions": "Q is the mass-weighted distance along the straight line from the higher charge's minimum (x = 0) to the lower's (x = 1). A charge's relaxation energy is its energy at the other's structure above its own minimum. Its phonon energy is from the cell's curvature along Q about that minimum, and its Huang–Rhys factor counts the phonons in its relaxation. A barrier on the curves is the least classical energy at which the two states meet, with the carrier at its band's edge. Tunnelling or a crossing off the line can make a real activation energy far lower, and a repulsive centre's field adds to it. Marcus's is (released − λ)²/4λ, for the mean relaxation energy λ, where the two are within twofold. A capture is inverted if it releases more than the final charge's relaxation energy. Light's energies are vertical ones, between the level and that band's edge. They're given where they lie in the gap and both charges keep the carrier on the defect, and don't show that it glows. A width is at half height, for a Gaussian. It takes one vibration along the line for all those in the cell, and so is narrower than they would give wherever soft and stiff ones both take part. A cross-section is for direct capture by many phonons alone, into one final structure, and is the coefficient over √(3kT/m), with the density-of-states mass. It leaves out capture through excited or hydrogen-like states, other vibrations, Auger capture and light, so a real one can be far larger. The carrier is taken to be in its band, though many oxides trap holes by themselves. A host's atom between the sites, with an empty site beside it, has sometimes just swung aside by about 1 Å, with its bonds whole. A small v is a vacancy.", "notes_with_values_in_HSE06_unless_they_name_another_method": ["Some of these results are doubtful; see the notes after them."], "band_gap_eV": {"HSE06": 1.14, "DD-r²SCAN": 1.15, "HISS": 1.42, "r²SCAN": 0.77}, "level_above_valence_band_eV": {"HSE06": 0.91, "DD-r²SCAN": 0.88, "HISS": 1.11, "r²SCAN": 0.67}, "distance_between_the_minima_u½Å": {"HSE06": 1.69, "DD-r²SCAN": 1.61, "HISS": 1.75, "r²SCAN": 1.51}, "longest_move_of_an_atom_Å": {"HSE06": 0.11, "DD-r²SCAN": 0.1, "HISS": 0.12, "r²SCAN": 0.09}, "states": [{"charge": -1, "net_spin_μB": 1, "structure_in_HSE06": "One Ga lies on a 4-fold site of Si, with 3 Si at 2.38 Å and 1 Ga at 2.60 Å. One Ga lies on a 4-fold site of Si, with 3 Si at 2.38 Å and 1 Ga at 2.60 Å. Those two atoms are 2.60 Å apart.", "relaxation_energy_eV": {"HSE06": 0.2, "DD-r²SCAN": 0.19, "HISS": 0.24, "r²SCAN": 0.16}, "phonon_energy_meV": {"HSE06": 23, "DD-r²SCAN": 24, "HISS": 24, "r²SCAN": 23}, "Huang_Rhys_factor": {"HSE06": 8.7, "DD-r²SCAN": 8.0, "HISS": 10.0, "r²SCAN": 6.7}}, {"charge": -2, "net_spin_μB": 0, "structure_in_HSE06": "One Ga lies on a 4-fold site of Si, with 3 Si at 2.38 Å and 1 Ga at 2.39 Å. One Ga lies on a 4-fold site of Si, with 3 Si at 2.38 Å and 1 Ga at 2.39 Å. Those two atoms are 2.39 Å apart.", "relaxation_energy_eV": {"HSE06": 0.24, "DD-r²SCAN": 0.22, "HISS": 0.27, "r²SCAN": 0.19}, "phonon_energy_meV": {"HSE06": 29, "DD-r²SCAN": 29, "HISS": 30, "r²SCAN": 28}, "Huang_Rhys_factor": {"HSE06": 8.2, "DD-r²SCAN": 7.6, "HISS": 9.1, "r²SCAN": 6.6}}], "electron_capture": {"reaction": "Ga_Si–Ga_Si(-1) + e⁻ → Ga_Si–Ga_Si(-2)", "centre": "repulsive", "energy_released_eV": {"HSE06": 0.23, "DD-r²SCAN": 0.27, "HISS": 0.31, "r²SCAN": 0.1}, "barrier_on_the_curves_eV": {"HSE06": 0.0, "DD-r²SCAN": 0.0, "HISS": 0.0, "r²SCAN": 0.01}, "Marcus's_barrier_eV": {"HSE06": 0.0, "DD-r²SCAN": 0.01, "HISS": 0.0, "r²SCAN": 0.01}, "absorbed_light_that_frees_the_carrier_eV": {"HSE06": 0.43, "DD-r²SCAN": 0.46, "HISS": 0.55, "r²SCAN": 0.26}, "doubts_on_the_cross_section": "The coupling along the line is very weak, as it is where symmetry forbids it, so other vibrations, or a band just past the edge, may carry the capture.", "direct_multiphonon_cross_section_at_300_K_cm²": {"HSE06": 1.4e-19, "DD-r²SCAN": 1.5e-19, "HISS": 1.5e-19, "r²SCAN": 5.3e-20}, "its_range_among_the_hybrids_in_decades": 0.0, "in_HSE06": {"coupling_eV_per_u½Å": 0.0005, "coupling_taken_at": "Ga_Si–Ga_Si(-2)", "Sommerfeld_factor_at_300_K": 0.034, "coefficient_at_300_K_cm³_per_s": 2.9e-12, "cross_section_cm²": {"150 K": 7.1e-20, "450 K": 1.7e-19}, "its_activation_energy_near_300_K_eV": 0.02}}, "hole_capture": {"reaction": "Ga_Si–Ga_Si(-2) + h⁺ → Ga_Si–Ga_Si(-1)", "centre": "attractive", "energy_released_eV": {"HSE06": 0.91, "DD-r²SCAN": 0.88, "HISS": 1.11, "r²SCAN": 0.67}, "barrier_rests_on_an_extended_curve_in": "HSE06, DD-r²SCAN, HISS and r²SCAN", "barrier_on_the_curves_eV": {"HSE06": 1.05, "DD-r²SCAN": 1.1, "HISS": 1.84, "r²SCAN": 0.72}, "Marcus's_barrier_eV": {"HSE06": 0.54, "DD-r²SCAN": 0.56, "HISS": 0.7, "r²SCAN": 0.37}, "emitted_light_eV": {"HSE06": 0.71, "DD-r²SCAN": 0.69, "HISS": 0.87, "r²SCAN": 0.52}, "its_width_at_0_K_eV": {"HSE06": 0.16, "DD-r²SCAN": 0.15, "HISS": 0.18, "r²SCAN": 0.14}, "absorbed_light_that_frees_the_carrier_eV": {"DD-r²SCAN": 1.1, "HISS": 1.38}, "doubts_on_the_cross_section": "In HSE06 the capture releases over three times its relaxation energy, where one vibration gives far too little, and other routes usually take over. An attractive centre often captures much faster through its hydrogen-like states.", "direct_multiphonon_cross_section_at_300_K_cm²": {"HSE06": 5.5e-21, "DD-r²SCAN": 3.5e-21, "HISS": 4.1e-24, "r²SCAN": 8.8e-19}, "its_range_among_the_hybrids_in_decades": 3.1, "in_HSE06": {"coupling_eV_per_u½Å": 0.031, "coupling_taken_at": "Ga_Si–Ga_Si(-1)", "Sommerfeld_factor_at_300_K": 14.0, "coefficient_at_300_K_cm³_per_s": 8.5e-14, "cross_section_cm²": {"150 K": 1.9e-22, "450 K": 8.5e-20}, "its_activation_energy_near_300_K_eV": 0.16}}, "agreement_between_methods": {"the_level_lies": {"in the gap's upper half": "HSE06, DD-r²SCAN, HISS and r²SCAN"}, "the_lower_barrier_on_the_curves_is": {"the electron's": "HSE06, DD-r²SCAN, HISS and r²SCAN"}, "the_electron's_capture_is": {"not inverted": "HSE06 and r²SCAN", "inverted": "DD-r²SCAN and HISS"}, "the_hole's_capture_is": {"inverted": "HSE06, DD-r²SCAN, HISS and r²SCAN"}, "range_of_λ_among_the_hybrids_as_percent_of_its_mean": 24}, "atoms_in_HSE06": {"orbital_that_takes_the_carrier": "By Löwdin's projections at x = 0.5 and one k-point, which can make like atoms differ, it has 24% on Ga2 (mostly p) and 24% on Ga1 (mostly p), and 7% on the half of the atoms that is furthest from the defect.", "bonds_and_near_distances_that_change_most_Å_from_-1_to_-2": ["Ga1–Ga2 2.604 → 2.391", "Si10–Si1 2.356 → 2.336", "Si11–Si2 2.356 → 2.336", "Si3–Si9 2.356 → 2.336", "Si8–Si6 2.356 → 2.336", "Si7–Si4 2.356 → 2.336"], "columns": "atom | place at x = 0, in Å from the defect's middle | move to x = 1, in Å | moments at x = 0 and 1, in μB", "nearest_atoms": ["Ga1 | -0.75 0.75 0.75 | 0.06 -0.06 -0.06 | 0.23 0.00", "Ga2 | 0.75 -0.75 -0.75 | -0.06 0.06 0.06 | 0.23 0.00", "Si1 | 2.06 0.74 -2.06 | 0.00 -0.06 0.00 | 0.03 0.00", "Si2 | -0.74 -2.06 -2.06 | 0.06 0.00 0.00 | 0.03 0.00", "Si3 | 2.06 -2.06 0.74 | 0.00 0.00 -0.06 | 0.03 0.00", "Si4 | -2.06 2.06 -0.74 | 0.00 0.00 0.06 | 0.03 0.00", "Si5 | 0.74 2.06 2.06 | -0.06 0.00 0.00 | 0.03 0.00", "Si6 | -2.06 -0.74 2.06 | 0.00 0.06 0.00 | 0.03 0.00", "Si7 | -3.40 3.40 0.65 | -0.01 0.01 0.00 | 0.03 0.00", "Si8 | -3.40 0.65 3.40 | -0.01 0.00 0.01 | 0.03 0.00", "Si9 | 3.40 -3.40 -0.65 | 0.01 -0.01 0.00 | 0.03 0.00", "Si10 | 3.40 -0.65 -3.40 | 0.01 0.00 -0.01 | 0.03 0.00", "Si11 | 0.65 -3.40 -3.40 | 0.00 -0.01 -0.01 | 0.03 0.00"]}, "curves_in_HSE06": {"columns": "x | Q in u½Å | the cell's energy in eV above its own minimum, of Ga_Si–Ga_Si(-1) | of Ga_Si–Ga_Si(-2). Brackets mark a point that the curve leaves out, as one charge's electrons are changing their state there or before it, and a dash one that wasn't obtained.", "points": ["-4.57 | -7.70 | 2.620 | –", "-3.04 | -5.13 | 1.337 | –", "-1.89 | -3.18 | 0.571 | (1.380)", "-0.86 | -1.44 | 0.127 | 0.706", "0.00 | 0.00 | 0.000 | 0.235", "0.25 | 0.42 | 0.012 | 0.138", "0.50 | 0.84 | 0.048 | 0.064", "0.75 | 1.26 | 0.111 | 0.017", "1.00 | 1.69 | 0.203 | 0.000", "1.74 | 2.92 | (0.659) | 0.172", "2.34 | 3.94 | (1.149) | 0.647", "2.89 | 4.87 | – | 1.450", "3.40 | 5.73 | – | 2.661"]}, "host_crystal": {"primitive_cell_Å": ["0.0000 2.7221 -2.7221", "-2.7221 -2.7221 0.0000", "0.0000 2.7221 2.7221"], "supercell_matrix": [[-3, -6, -3], [-3, 0, 3], [-3, 0, -3]], "nearest_image_Å": 16.3, "means_over_directions_in_HSE06": {"optical_permittivity": 11.22, "static_permittivity": 11.2}, "masses_of_one_band_and_valley_in_HSE06": {"electron": {"density_of_states": 0.32, "harmonic_mean": 0.26}, "hole": {"density_of_states": 0.57, "harmonic_mean": 0.22}}}, "notes_on_the_results": {"notes_with_values_in_HSE06_unless_they_name_another_method": ["In the search for starts this pair at -2 lay above its separated parts at every Fermi level, so there it isn't bound, and would last only while they can't move."]}, "run_times": ["HSE06 relaxation and search for lower electronic states in our DFT code, 3 runs (216 atoms): 25 to 30 s each on one H100.", "HSE06 in our DFT code: both charges' relaxations, the points of both curves, and the searches for lower electronic states (216 atoms): 287 s on one H100.", "HSE06 relaxation of the perfect supercell, and band edges in the primitive cell, in our DFT code (216 atoms): 23 s on one H200.", "HSE06 electron–phonon couplings with the band edges in our DFT code (216 atoms): 232 s on one H100.", "DD-r²SCAN in our DFT code: both charges' relaxations, the points of both curves, and the searches for lower electronic states (216 atoms): 428 s on one H100.", "DD-r²SCAN relaxation of the perfect supercell, and band edges in the primitive cell, in our DFT code (216 atoms): 19 s on one H200.", "HISS in our DFT code: both charges' relaxations, the points of both curves, and the searches for lower electronic states (216 atoms): 264 s on one H100.", "HISS relaxation of the perfect supercell, and band edges in the primitive cell, in our DFT code (216 atoms): 29 s on one H100.", "r²SCAN in our DFT code: both charges' relaxations, the points of both curves, and the searches for lower electronic states (216 atoms): 2,649 s on 32 vCPUs (Intel Xeon).", "r²SCAN relaxation of the perfect supercell, and band edges in the primitive cell, in our DFT code (216 atoms): 34 s on 32 vCPUs (AMD EPYC)."]}